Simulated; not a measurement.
{"formula": "AuOF", "space_group": "R-3", "property": "self-trapping of a carrier as a small polaron", "of": {"carrier": "electron"}, "method": {"name": "r²SCAN supercell at one k-point, searched from several distortions in PBEsol, with the carrier's self-interaction avoided by taking its energy from an orbital of the distorted, neutral cell and its forces from a run with a twentieth of it, and corrected for the cell's size", "program": "VASP 6.6.1, with our DFT code for the permittivities, and pydefect 0.10.1 for the correction", "known_error": "In 34 cases in oxides and halides, of which only three were free holes, it agreed with measurement on whether a carrier traps itself."}, "notes": ["A starting distortion around a single atom was calculated for Au, and for no other element.", "The values leave out spin–orbit coupling.", "The remaining notes are on the crystal's structure and ground state.", "In our tests on compounds of Rh, Ir, Pd, Pt or Au with oxygen or a halogen, the gap in r²SCAN was typically 30 to 50% narrower than HSE06's, which may itself be too wide."], "structure": {"cell": {"a": 13.35, "c": 6.239}, "sites": [["Au", "18f", 0.0537, 0.4658, 0.1795], ["O", "18f", 0.0054, 0.5837, 0.1201], ["F", "18f", 0.0725, 0.2136, 0.7899]], "relaxed_in": "r²SCAN", "starting_structure": "a guess, made by putting other elements into another crystal's structure, and relaxing or resizing it with learned potentials"}, "values": {"trapping_energy_eV": 0.0}, "ground_state": {"method": "r²SCAN", "program": "our DFT code", "energy_above_hull_meV_per_atom": 0, "magnetic_order": "none"}, "notes_on_the_results": {"notes": ["The supercell has 72 atoms, and its images lie 11.3 Å apart. In that cell, at one mean-value k-point, away from Γ, VASP relaxed two starting distortions with PBEsol, and then with r²SCAN the lowest that stayed localised and the likeliest that didn't. In r²SCAN, at that k-point, the undistorted cell's lowest empty orbital is 60% on Au, 26% on O and 14% on F, counting only what lies within spheres about the atoms, which would miss much of it if it is s-like.", "No self-trapped electron was found. Held on a single Au (one with 1 F and 3 O neighbours), it costs 0.06 eV more than a free electron at the conduction-band bottom, and is on the verge of spreading out. So the trapping energy is given as 0, though that cost is within this method's error. A large polaron, wider than the cell, isn't ruled out."]}, "run_times": {"this_property": ["Our DFT code, r²SCAN single point (18 atoms, 32 k-points): 9 s on 4 vCPUs (AMD EPYC).", "Our DFT code, r²SCAN DFPT Γ-point phonons, permittivity and Born charges with their ground state (18 atoms, 54 k-points, further k-points of its own for the field's response): 44 s on 16 vCPUs (AMD EPYC).", "pydefect, finite-size charge corrections, 4 runs: 3 to 5 s each on 4 vCPUs (AMD EPYC), summing to 15 s."]}}